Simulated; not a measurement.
{"formula": "Au2RhIn", "space_group": "I-4m2", "property": "Mössbauer parameters", "of": {"nucleus": "197Au"}, "method": {"name": "r²SCAN", "program": "dft", "known_error": "Those of linear gold(I) were 11 to 38% too small, and those of square-planar gold(III) up to 1.9 mm/s off, most of all where the measured one is near zero."}, "notes": ["Spin–orbit coupling is left out, which can move the gradients at and beside Au and In. In our tests it moved some heavy elements' by next to nothing, and Bi's in Bi₂Se₃ by over half."], "caution": "The crystal's structure or ground state is in some doubt; see the notes after the results.", "structure": {"cell": {"a": 4.184, "c": 7.793}, "sites": [["Au", "2a", 0, 0, 0], ["Au", "2c", 0, 0.5, 0.25], ["Rh", "2b", 0, 0, 0.5], ["In", "2d", 0, 0.5, 0.75]], "relaxed_in": "r²SCAN", "starting_structure": "a calculated one from the Alexandria database"}, "values": {"sites": {"Au1": {"isomer_shift_mm_per_s": null, "quadrupole_splitting_mm_per_s": 1.71, "Vzz_1e21_V_per_m2": 16.1, "asymmetry": 0, "Vzz_axis": "along c"}, "Au2": {"isomer_shift_mm_per_s": null, "quadrupole_splitting_mm_per_s": -1.03, "Vzz_1e21_V_per_m2": -9.75, "asymmetry": 0, "Vzz_axis": "along c"}}}, "ground_state": {"method": "r²SCAN", "program": "dft", "energy_above_hull_meV_per_atom": 75, "magnetic_order": "none"}, "notes_on_the_results": {"notes": ["The parameters are for atoms at rest. Velocities are for the γ ray of 77.3 keV. The splitting has the sign of eQVzz, for the ground level's tabulated quadrupole moment Q of +547 mb (Stone, IAEA, INDC(NDS)-0833, 2021). A site's number counts its element's sites in the structure's order.", "At Au1 the isomer shift comes out as +0.43 mm/s.", "At Au2 the isomer shift comes out as +0.75 mm/s.", "By Löwdin's projections in the DFT code, Au1's d orbitals hold 9.66 electrons, and dxy + dx²−y² − (dxz + dyz)/2 − dz² is +0.01, with z along the axis of Vzz; Au2's d orbitals hold 9.69 electrons, and dxy + dx²−y² − (dxz + dyz)/2 − dz² is −0.02, with z along the axis of Vzz. These counts move charge from anions to cations, so they compare only between sites with like neighbours, and to about 0.03 electron. A positive imbalance makes Vzz more positive, but uneven p orbitals, which aren't counted, often outweigh it.", "The isomer shift is against a source in Pt, from the density at the nucleus by a straight line that is fitted to the measured shifts of 12 sites. It misses those by nearly a fifth of their range, so the shift isn't given as a value.", "The remaining notes are on the crystal's structure and ground state.", "Another structure of this formula, one from Alexandria in space group P4/mmm, lies 58 meV per atom below the crystal."]}, "run_times": {"this_property": ["r²SCAN single point with electric field gradients (4 atoms, 16,000 k-points): 2.1 min on 4 vCPUs (Intel Xeon).", "r²SCAN single point with electric field gradients on a coarser k-mesh as a check (4 atoms, 5,488 k-points): 40 s on 4 vCPUs (Intel Xeon).", "r²SCAN single point (4 atoms, 3,456 k-points): 33 s on 4 vCPUs (Intel Xeon).", "Together these used 13 vCPU-minutes."]}}